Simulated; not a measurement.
{"formula": "La2Cu4Ge3As", "space_group": "P4mm", "property": "orbital make-up of the electronic states", "method": {"name": "r²SCAN, with Löwdin's projections of the states", "program": "our DFT code", "known_error": "In our tests on 61 crystals, our DFT code and VASP agreed within 0.05 eV on a centre and 1 point on a share nine times in ten, but another choice of orbitals often changes a share by 10 to 60% of itself, and typically moves a centre by 0.1 eV, or by 0.3 for an early metal's d and 0.7 for a metal's p."}, "notes": ["Our DFT code projects the states on free atoms' orbitals, made orthogonal by Löwdin's method, and our own script averages over energy, so counts and shares are approximate.", "A shell's centre is the mean energy of the middle 80% of its filled states, over all its element's atoms, and its marks are the means around their 10% and 90% points. Its count includes its share of the bonds, so a formally empty shell has one too.", "Energies are from the Fermi level, and states are counted down to −12 eV, or −17 for La 5d, Ge 4s, Ge 4p, As 4s and As 4p. A shell may have gaps between its marks, so its centre is a mean and needn't be a level. Weight in a distant band can pull a mark far out, and the centre too.", "Densities of states are of both spins, and are converged to about 5%, except beside narrow peaks and in dips. Those at the Fermi level are averaged over about 0.1 eV, so beside a steep edge they take in its tail.", "The rest of the states lies in shells that aren't named, such as most elements' outer s, or in no orbital, as between the atoms. Most metals' empty p shells aren't projected on, so their neighbours' counts and shares take in part of that weight.", "The d shell of La is wide enough to take in part of the neighbours' states, so its weight in the filled states and at the Fermi level can be too high.", "The f shell of La is empty in the free atom, so its count is mixed in from other states, and its weight in the filled states and at the Fermi level depends much on the projection."], "structure": {"cell": {"a": 4.221, "c": 10.177}, "sites": [["La", "1a", 0, 0, 0], ["La", "1b", 0.5, 0.5, 0.4987], ["Cu", "2c", 0.5, 0, 0.2481], ["Cu", "2c", 0.5, 0, 0.7444], ["Ge", "1a", 0, 0, 0.3722], ["Ge", "1a", 0, 0, 0.6214], ["Ge", "1b", 0.5, 0.5, 0.1295], ["As", "1b", 0.5, 0.5, 0.8771]], "relaxed_in": "r²SCAN", "starting_structure": "a calculated one, made by putting other elements into a structure from the Materials Project or the Crystallography Open Database and relaxing it with the learned potential PET-OMat"}, "values": {"filled_shells": {"La 5d": {"electrons_per_atom": 2.3, "centre_eV": -2.98, "lower_mark_eV": null, "upper_mark_eV": -0.6}, "La 4f": {"electrons_per_atom": 0.2, "centre_eV": -2.0, "lower_mark_eV": -5.4, "upper_mark_eV": -0.3}, "Cu 3d": {"electrons_per_atom": 9.7, "centre_eV": -3.53, "lower_mark_eV": -4.5, "upper_mark_eV": -2.3}, "Ge 4s": {"electrons_per_atom": 1.4, "centre_eV": -9.08, "lower_mark_eV": -10.7, "upper_mark_eV": -3.7}, "Ge 4p": {"electrons_per_atom": 3.1, "centre_eV": -3.3, "lower_mark_eV": -6.2, "upper_mark_eV": -0.9}, "As 4s": {"electrons_per_atom": 1.6, "centre_eV": -11.88, "lower_mark_eV": -12.6, "upper_mark_eV": -6.0}, "As 4p": {"electrons_per_atom": 3.8, "centre_eV": -4.09, "lower_mark_eV": -6.3, "upper_mark_eV": -1.4}}, "states_at_the_fermi_level_per_eV_per_atom": 0.15, "mean_states_per_eV_per_atom_in_ranges_from_the_fermi_level": {"−1.5 to 0 eV": 0.37, "−0.3 to 0 eV": 0.22, "0 to 0.3 eV": 0.15, "0 to 1.5 eV": 0.35}, "shares_at_the_fermi_level_percent": {"Ge 4p": 36, "La 5d": 24, "Cu 3d": 15, "As 4p": 8, "La 4f": 8, "Ge 4s": 2, "As 4s": 1, "the rest": 7}, "states_at_the_fermi_level_per_eV_per_atom_of_its_element": {"La 5d": 0.17, "La 4f": 0.055, "Cu 3d": 0.055, "Ge 4s": 0.011, "Ge 4p": 0.17, "As 4s": 0.008, "As 4p": 0.12}}, "ground_state": {"method": "r²SCAN", "program": "our DFT code", "energy_above_hull_meV_per_atom": 32, "magnetic_order": "none"}, "notes_on_the_results": {"notes": ["Part of La 5d lies far down, among the s bands, which pull its lower mark down to −8.6 eV, so that isn't given as a value.", "Within 1.5 eV of the Fermi level the density of states, per eV and atom and averaged over about 0.1 eV, is highest (0.63) at the lower end of that range. Within 1.5 eV of the Fermi level it is lowest (0.12) at +0.10 eV."]}, "run_times": {"this_property": ["Our DFT code, r²SCAN single point with density of states (10 atoms, 324 k-points, 1,792-point k-mesh for the density of states): 39 s on 16 vCPUs (AMD EPYC)."]}}